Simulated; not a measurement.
{"material": "amorphous SiO₂/largely crystalline HfO₂ with an oxide layer of 75% B and 25% Li", "family": "dipole layers between amorphous silica and largely crystalline hafnia", "design": {"dopant": "Li", "codopant": "B", "share": 75}, "added_cations_1e14_per_cm2": {"B": 5.44, "Li": 1.81}, "method": "Learned potentials made this structure. NEP89 quenched the two films, and PET-MAD relaxed them, and then, with every mass set to 25 u, melted the middle of the stack at 5000 K, held it at 3200 K for 4.5 ps, cooled it to 1400 K in 9 ps and then to 100 K, and relaxed it. r²SCAN at 500 eV (PAW, Γ point, dipole correction) then relaxed it for up to 12 steps, towards 0.12 eV/Å. Atoms tagged 0 stayed where the potentials put them, and those tagged 2 moved as one body. The undoped stacks' and crystalline oxides' values were calculated beforehand in the DFT code, with the same PAW files. A threshold shift is the vacuum step of a blank, which is the same stack with a layer of HfO₂, less this stack's.", "check_against_measurements": "This method missed its check: for six elements, differences between mean shifts were 0.32 V off, where 0.25 was allowed and predicting no change gives 0.44. That supports a large change's direction, and not its size. The other quantities are unchecked. No measured shift was compared for B. No measured shift was compared for Li.", "limits": "There is no silicon channel, gate metal or fixed charge, and the layer was put at the interface by hand. The potentials have no explicit long-range electrostatics. PET-MAD's energies favour large dipoles more than r²SCAN's do, so it probably exaggerates differences between layers. The slab's free faces can set its gap. The melt's height is fixed by an assumed volume for each oxide, which the added thickness mostly repeats.", "note": "This is one small glass. Its step scatters from glass to glass by 0.6 to 1.2 V, depending on the layer, so only the mean of many is a prediction. A state's shares are as the DFT code divides it among the atoms, and another division would give other shares.", "zero_of_the_shifts": "The blank only adds HfO₂ to HfO₂, which should shift nothing, yet its vacuum step lies 0.26 ± 0.05 V from that of the stack with no layer, for an unknown cause. So the zero of these shifts is unsure by about that much, and those from the blank were mostly more negative than the measured ones.", "threshold_shift_of_all_cells_V": {"mean": -0.619, "standard_error": 0.096, "cells": 128, "mean_from_the_stack_with_no_layer": -0.355}, "r2SCAN": {"vacuum_step_hafnia_less_silica_eV": -1.736, "slab_gap_eV": 3.647, "highest_filled_state_shares": {"Si": 0.03, "O": 0.94, "Hf": 0.0, "B": 0.01, "Li": 0.01}, "lowest_empty_state_shares": {"Si": 0.0, "O": 0.39, "Hf": 0.61, "B": 0.0, "Li": 0.0}, "threshold_shift_V": -0.048, "largest_force_left_eV_per_angstrom": 0.088, "dopants": {"B": {"effective_coordination_number": 2.98, "oxygen_bond_angstrom": 1.375, "share_of_its_oxygens_on_Si": 0.41, "share_of_its_oxygens_on_Hf": 0.53}, "Li": {"effective_coordination_number": 3.12, "oxygen_bond_angstrom": 2.018, "share_of_its_oxygens_on_Si": 0.5, "share_of_its_oxygens_on_Hf": 0.5}}, "Si_O_Si_bridges": 43, "oxygens_on_one_Si": 10, "O_O_bonds": 0}, "structure_from_the_learned_potentials": {"cell_angstrom": [10.5, 10.5, 28.0], "elements": "Si Si Si O O Si O Si O O O O O Si O Si O Si O O O Si O O Si O O O O O Si Si Si O Si Si O Si O O O O Si O Si O O O O O Si Si O O O Si Si O O O Si O O Si O O O O O O O O O O Hf O Hf Hf Hf O O Hf O O O O O O Hf Hf O Hf Hf O O Hf Hf O O Hf Hf Hf O O O Hf O Hf O Hf Hf O O O O O Hf O O Hf O O O O O O O O O O Hf O O O O O Hf O O Hf O O O Hf B O O O O O O Li B B B O B O O B O Li", "tags": "011111111000010101011101111100100011001111100111110000000001000010010111211122221121122112212122121221212111221211121122111121211211222121222221111111111111111111", "positions_angstrom": [[6.223, 4.49, 6.403], [5.542, 4.285, 9.393], [7.598, 1.318, 12.914], [1.546, 4.235, 15.418], [8.962, 5.858, 11.962], [2.524, 5.54, 9.69], [1.199, 4.914, 8.936], [10.022, 7.11, 12.294], [0.883, 6.402, 12.948], [4.187, 0.811, 5.752], [7.568, 8.087, 5.854], [6.368, 3.982, 7.931], [7.666, 4.291, 5.655], [5.078, 7.316, 12.349], [9.73, 7.758, 7.335], [4.785, 1.766, 11.351], [4.166, 2.169, 7.947], [4.183, 9.186, 14.418], [9.373, 4.705, 7.589], [9.66, 3.306, 9.936], [3.291, 1.675, 12.05], [2.424, 0.272, 12.288], [4.89, 8.663, 6.208], [1.096, 0.841, 13.086], [7.448, 6.011, 11.326], [4.078, 5.112, 9.192], [7.695, 7.359, 10.479], [6.746, 9.737, 10.344], [3.679, 10.112, 8.046], [10.27, 10.38, 7.063], [7.441, 0.109, 9.178], [9.988, 9.17, 8.077], [6.169, 7.696, 6.663], [6.127, 0.39, 8.228], [6.458, 8.203, 9.894], [2.357, 5.761, 12.588], [9.416, 6.224, 5.306], [9.2, 7.764, 5.8], [6.764, 4.971, 10.267], [2.325, 4.965, 11.19], [3.315, 9.932, 13.291], [0.118, 7.901, 10.984], [1.427, 8.478, 10.167], [8.571, 9.499, 8.754], [10.389, 3.931, 8.602], [5.145, 7.815, 10.786], [8.164, 1.504, 9.539], [6.044, 1.385, 12.279], [2.384, 7.184, 9.8], [5.316, 8.373, 13.554], [9.216, 4.729, 5.959], [3.746, 9.859, 6.426], [6.428, 7.874, 8.287], [5.076, 3.48, 5.798], [2.205, 9.547, 5.885], [0.645, 10.102, 5.73], [0.906, 2.618, 6.06], [0.977, 9.071, 8.697], [0.717, 1.18, 5.258], [5.127, 3.056, 10.406], [3.995, 2.358, 6.326], [5.842, 6.102, 6.365], [2.51, 2.918, 5.934], [4.596, 0.791, 8.709], [4.481, 0.608, 10.263], [0.59, 2.769, 7.68], [10.373, 3.712, 5.383], [2.017, 9.751, 11.051], [10.183, 8.895, 5.034], [6.298, 6.227, 12.478], [3.958, 4.45, 15.69], [3.148, 8.28, 15.276], [9.822, 4.584, 21.143], [4.898, 10.2, 15.453], [8.03, 4.409, 17.61], [1.661, 6.666, 16.944], [1.073, 0.449, 21.436], [6.322, 8.357, 22.533], [2.818, 3.111, 22.536], [6.322, 9.831, 21.144], [2.762, 4.565, 18.107], [9.946, 1.863, 18.862], [6.321, 1.859, 20.951], [2.65, 8.774, 18.125], [3.653, 1.865, 17.266], [4.57, 1.814, 22.908], [1.072, 1.819, 22.909], [4.724, 0.479, 19.272], [6.394, 1.767, 18.815], [9.822, 3.113, 22.536], [2.823, 9.834, 21.15], [9.687, 7.183, 18.738], [6.319, 3.11, 22.535], [8.177, 3.106, 19.027], [1.072, 7.067, 22.909], [9.825, 8.362, 22.537], [4.367, 10.049, 17.462], [2.822, 1.861, 20.95], [6.488, 0.312, 17.321], [4.571, 0.447, 21.435], [4.569, 5.696, 21.429], [8.281, 9.801, 17.072], [6.325, 7.108, 20.946], [4.567, 5.967, 19.214], [8.068, 1.814, 22.907], [1.501, 8.724, 16.344], [2.832, 4.594, 13.592], [2.602, 2.628, 19.018], [8.073, 7.064, 22.902], [1.071, 5.701, 21.433], [6.325, 7.077, 18.813], [1.068, 4.261, 22.962], [4.691, 3.143, 19.149], [1.152, 0.916, 19.368], [1.396, 2.232, 17.15], [4.57, 4.256, 22.957], [0.881, 4.648, 17.238], [0.512, 9.854, 14.917], [9.828, 1.864, 20.952], [2.822, 8.36, 22.535], [6.415, 3.099, 17.167], [6.385, 5.65, 17.339], [10.408, 1.733, 14.843], [8.205, 0.594, 19.28], [8.07, 4.257, 22.958], [8.081, 5.858, 19.29], [9.824, 9.834, 21.149], [7.909, 8.289, 18.41], [0.634, 3.54, 19.031], [6.321, 4.581, 21.143], [2.761, 6.876, 18.688], [10.2, 8.728, 17.513], [4.573, 7.062, 22.902], [2.82, 7.111, 20.949], [9.832, 7.113, 20.95], [2.411, 0.105, 16.498], [8.07, 5.696, 21.431], [0.971, 6.236, 19.339], [2.818, 4.584, 21.147], [8.071, 0.446, 21.436], [4.574, 9.504, 22.96], [8.07, 9.506, 22.961], [1.074, 9.51, 22.966], [4.788, 4.33, 17.5], [2.421, 1.408, 16.825], [8.23, 9.283, 15.176], [8.556, 2.171, 11.795], [7.556, 1.881, 14.382], [9.623, 5.745, 17.31], [8.217, 10.258, 12.949], [5.157, 8.29, 17.879], [6.223, 1.217, 15.469], [8.551, 9.236, 13.817], [0.497, 0.539, 14.309], [9.744, 2.018, 16.016], [9.248, 8.119, 13.313], [2.824, 4.457, 14.962], [3.541, 6.85, 12.555], [9.563, 3.322, 16.511], [8.794, 2.33, 10.452], [9.4, 1.027, 16.929], [0.822, 3.176, 13.889]]}, "structure_after_r2SCAN": {"cell_angstrom": [10.5, 10.5, 28.0], "elements": "Si Si Si O O Si O Si O O O O O Si O Si O Si O O O Si O O Si O O O O O Si Si Si O Si Si O Si O O O O Si O Si O O O O O Si Si O O O Si Si O O O Si O O Si O O O O O O O O O O Hf O Hf Hf Hf O O Hf O O O O O O Hf Hf O Hf Hf O O Hf Hf O O Hf Hf Hf O O O Hf O Hf O Hf Hf O O O O O Hf O O Hf O O O O O O O O O O Hf O O O O O Hf O O Hf O O O Hf B O O O O O O Li B B B O B O O B O Li", "tags": "011111111000010101011101111100100011001111100111110000000001000010010111211122221121122112212122121221212111221211121122111121211211222121222221111111111111111111", "positions_angstrom": [[6.223, 4.49, 6.403], [5.586, 4.285, 9.384], [7.738, 1.243, 12.873], [1.734, 3.998, 15.223], [9.096, 5.788, 11.844], [2.562, 5.529, 9.583], [1.21, 4.925, 8.864], [10.149, 7.02, 12.231], [0.996, 6.323, 12.934], [4.187, 0.811, 5.752], [7.568, 8.087, 5.854], [6.368, 3.982, 7.931], [7.666, 4.291, 5.655], [5.199, 7.18, 12.303], [9.73, 7.758, 7.335], [4.903, 1.771, 11.359], [4.166, 2.169, 7.947], [4.35, 9.095, 14.278], [9.373, 4.705, 7.589], [9.685, 3.283, 9.923], [3.428, 1.634, 12.088], [2.596, 0.187, 12.164], [4.89, 8.663, 6.208], [1.231, 0.716, 12.904], [7.567, 5.961, 11.258], [4.125, 5.089, 9.14], [7.773, 7.339, 10.445], [6.751, 9.705, 10.341], [3.679, 10.112, 8.046], [10.27, 10.38, 7.063], [7.434, 0.099, 9.178], [9.988, 9.17, 8.077], [6.169, 7.696, 6.663], [6.127, 0.39, 8.228], [6.511, 8.169, 9.883], [2.447, 5.668, 12.503], [9.416, 6.224, 5.306], [9.2, 7.764, 5.8], [6.854, 4.945, 10.204], [2.332, 4.965, 11.074], [3.452, 9.788, 13.145], [0.28, 7.829, 10.959], [1.532, 8.44, 10.093], [8.571, 9.499, 8.754], [10.389, 3.931, 8.602], [5.22, 7.694, 10.754], [8.143, 1.5, 9.544], [6.179, 1.382, 12.256], [2.484, 7.172, 9.664], [5.486, 8.273, 13.455], [9.216, 4.729, 5.959], [3.746, 9.859, 6.426], [6.428, 7.874, 8.287], [5.076, 3.48, 5.798], [2.205, 9.547, 5.885], [0.645, 10.102, 5.73], [0.906, 2.618, 6.06], [0.977, 9.071, 8.697], [0.717, 1.18, 5.258], [5.18, 3.08, 10.43], [3.995, 2.358, 6.326], [5.842, 6.102, 6.365], [2.51, 2.918, 5.934], [4.596, 0.791, 8.709], [4.551, 0.626, 10.266], [0.59, 2.769, 7.68], [10.373, 3.712, 5.383], [2.189, 9.705, 10.914], [10.183, 8.895, 5.034], [6.436, 6.119, 12.436], [4.145, 4.275, 15.424], [3.377, 8.185, 15.199], [9.995, 4.348, 20.868], [5.04, 10.155, 15.274], [8.186, 4.212, 17.346], [1.826, 6.497, 16.681], [1.246, 0.213, 21.161], [6.495, 8.121, 22.258], [2.991, 2.874, 22.26], [6.495, 9.595, 20.869], [2.937, 4.379, 17.848], [10.144, 1.69, 18.589], [6.494, 1.622, 20.675], [2.746, 8.605, 17.935], [3.788, 1.709, 17.019], [4.743, 1.578, 22.633], [1.245, 1.583, 22.633], [4.851, 0.274, 19.024], [6.542, 1.582, 18.561], [9.994, 2.876, 22.26], [2.996, 9.598, 20.875], [9.843, 6.976, 18.489], [6.492, 2.873, 22.26], [8.335, 2.891, 18.755], [1.245, 6.831, 22.634], [9.998, 8.126, 22.262], [4.468, 9.839, 17.24], [2.995, 1.625, 20.675], [6.612, 0.109, 17.139], [4.744, 0.211, 21.16], [4.742, 5.459, 21.154], [8.418, 9.652, 16.951], [6.498, 6.871, 20.671], [4.737, 5.738, 18.96], [8.24, 1.578, 22.632], [1.615, 8.563, 16.138], [2.94, 4.403, 13.373], [2.769, 2.453, 18.784], [8.246, 6.828, 22.627], [1.244, 5.464, 21.158], [6.474, 6.856, 18.536], [1.241, 4.025, 22.687], [4.858, 2.946, 18.905], [1.319, 0.708, 19.106], [1.52, 2.06, 16.952], [4.743, 4.019, 22.681], [1.048, 4.476, 17.015], [0.655, 9.684, 14.69], [10.001, 1.627, 20.677], [2.995, 8.123, 22.26], [6.561, 2.884, 16.912], [6.543, 5.448, 17.065], [10.56, 1.574, 14.633], [8.4, 0.361, 18.998], [8.243, 4.02, 22.683], [8.236, 5.63, 19.024], [9.997, 9.598, 20.874], [8.051, 8.071, 18.196], [0.816, 3.366, 18.824], [6.494, 4.345, 20.868], [2.943, 6.701, 18.42], [10.346, 8.549, 17.314], [4.746, 6.826, 22.627], [2.993, 6.875, 20.673], [10.005, 6.877, 20.674], [2.518, -0.06, 16.305], [8.243, 5.46, 21.156], [1.146, 6.023, 19.05], [2.992, 4.347, 20.872], [8.244, 0.209, 21.16], [4.747, 9.268, 22.685], [8.243, 9.27, 22.686], [1.247, 9.273, 22.69], [4.95, 4.126, 17.235], [2.548, 1.243, 16.61], [8.326, 9.158, 15.055], [8.692, 2.098, 11.778], [7.759, 1.78, 14.351], [9.776, 5.562, 17.054], [8.319, 10.171, 12.852], [5.238, 8.065, 17.67], [6.358, 1.168, 15.383], [8.646, 9.136, 13.709], [0.632, 0.384, 14.11], [9.863, 1.844, 15.781], [9.339, 8.022, 13.212], [2.99, 4.251, 14.739], [3.665, 6.718, 12.542], [9.724, 3.139, 16.298], [8.841, 2.29, 10.433], [9.551, 0.851, 16.694], [1.107, 2.913, 13.64]]}, "run_times": ["melt and quench of 2 cells with the learned potential PET-MAD, 64 runs (162 atoms): 2,270 to 5,914 s each on 4 vCPUs (AMD EPYC, Intel Xeon).", "r²SCAN relaxation, 128 runs (162 atoms): 100 to 643 s each on 16 vCPUs (AMD EPYC, Intel Xeon).", "HSE06 single point, 4 runs (162 atoms): 391 to 588 s each on 16 vCPUs (AMD EPYC)."]}